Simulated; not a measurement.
{"formula": "Ba3MgTa2O9", "space_group": "P-3m1", "property": "relaxed structure and ground state", "method": {"name": "r²SCAN", "program": "VASP 6.6.1", "in_general": "The crystal is relaxed with density functional theory in VASP, a plane-wave PAW code, using r²SCAN, a meta-GGA functional, with spin. DFT starts from a learned potential's guess (PET-MAD or PET-OMat) where that lies near the starting structure, and from the starting structure too where the guess goes far. A few collinear magnetic orders are tried wherever a moment survives, and the relaxation keeps the starting symmetry unless such an order lowers it. All this is at 0 K, for perfectly ordered crystals, without zero-point energy, spin–orbit coupling, a Hubbard U or long-range dispersion forces. VASP gives the energies, forces and stresses, and our own optimiser moves the atoms and the cell, with the stress corrected for the finite cutoff."}, "structure": {"cell": {"a": 5.779, "c": 7.102}, "sites": [["Ba", "1a", 0, 0, 0], ["Ba", "2d", "1/3", "2/3", 0.3365], ["Mg", "1b", 0, 0, 0.5], ["Ta", "2d", "1/3", "2/3", 0.8231], ["O", "3e", 0.5, 0, 0], ["O", "6i", 0.1717, 0.8283, 0.675]], "relaxed_in": "r²SCAN", "starting_structure": "a measured one from the Crystallography Open Database", "before_relaxation": {"space_group": "P-3m1", "cell": {"a": 5.774, "c": 7.094}, "sites": [["Ba", "1a", 0, 0, 0], ["Ba", "2d", "1/3", "2/3", 0.335], ["Mg", "1b", 0, 0, 0.5], ["Ta", "2d", "1/3", "2/3", 0.8224], ["O", "3e", 0.5, 0, 0], ["O", "6i", 0.1708, 0.8292, 0.6748]]}}, "values": {"volume_Å3_per_atom": 13.69, "density_g_per_cm3": 7.62, "formation_energy_eV_per_atom": -3.32, "cohesive_energy_eV_per_atom": 6.58, "band_gap_eV": 3.87, "least_direct_gap_eV": 4.05, "magnetic_order": "none"}, "measured": ["Measured at an unlisted temperature: a = 5.774 Å and c = 7.094 Å (Lufaso, Chemistry of Materials, 2004; COD 4000400). The relaxed volume is 0.3% larger. In the measured cell, the relaxed fractional coordinates put every atom within 0.02 Å of its measured place."], "notes_on_the_results": {"notes": ["Relaxed Ba₃MgTa₂O₉: space group P-3m1, 15 atoms in the primitive cell, 13.69 Å³ per atom, 7.62 g/cm³", "Neighbours: Ba1 has 12 O (6 at 2.88 and 6 at 2.89 Å) [BaO₁₂ cuboctahedron]. Ba2 has 12 O (6 at 2.89, 3 at 2.90 and 3 at 2.91 Å) [BaO₁₂ cuboctahedron]. Mg has 6 O at 2.12 Å [MgO₆ octahedron]. Ta has 6 O (3 at 1.93 and 3 at 2.09 Å) [TaO₆ octahedron]. O1 has 2 Ta at 2.09 Å (180° apart) and 4 Ba (2 at 2.89 and 2 at 2.91 Å). O2 has 1 Ta at 1.93 Å, 1 Mg at 2.12 Å and 4 Ba (1 at 2.88, 2 at 2.89 and 1 at 2.90 Å). The shortest Ba–Ta distance is 3.46 Å and Ba–Mg 3.53 Å.", "Formation energy: −3.320 eV per atom, from bcc Ba (space group Im-3m), hcp Mg (space group P6_3/mmc), bcc Ta (space group Im-3m) and O₂ molecules.", "Magnetism: no moments survive from a start with parallel spins.", "Band gap (r²SCAN): 3.87 eV, indirect, from A to Γ. The least direct gap is 4.05 eV, at Γ."]}, "run_times": {"this_calculation": ["VASP, r²SCAN single point, 2 runs (15 atoms): 3.9 min (36 k-points, spin-polarised, light settings) and 5.0 min (5×5×5 k-mesh) on 4 vCPUs (AMD EPYC).", "The learned potential PET-OMat, finite-difference Hessian to precondition DFT's relaxation (15 atoms): 13 s on 4 vCPUs (AMD EPYC).", "VASP, r²SCAN relaxation (15 atoms, 36 k-points, 2 steps): 83 s on 16 vCPUs (Intel Xeon).", "VASP, r²SCAN single point with band energies (15 atoms, 4×4×4 k-mesh, bands at 46 k-points): 4.0 min on 16 vCPUs (AMD EPYC).", "Together these used 2.0 vCPU-hours."]}}